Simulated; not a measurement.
{"formula": "Cd2SnSiP4", "space_group": "I-4", "property": "refractive index and optical absorption", "method": {"name": "r²SCAN by independent particles, moved to HSE06's gap, without excitons, local fields, phonons or spin–orbit coupling", "program": "dft", "known_error": "In our tests on 54 crystals with direct gaps over 1.2 eV, it missed the refractive index measured below the gap by 3% on average, while Abbe numbers were about a quarter too high, and absorption near the edge was often only half the measured."}, "notes": ["The onsets share the error of HSE06's gap. In our tests on 150 semiconductors to which it gave 1 to 4 eV, HSE06 missed the measured gap by 0.3 eV on average, and was up to about 1 eV too narrow in ionic ones.", "The remaining notes are on the crystal's structure and ground state.", "The gap in r²SCAN is typically 20 to 30% too narrow, by our tests."], "caution": "Some of these results are doubtful; see the notes after them.", "values": {"refractive_index_at_long_wavelengths": 3.09, "electronic_permittivity": 9.54, "refractive_index_at_589_nm": 3.66, "refractive_index_at_589_nm_by_polarisation": {"across c": 3.65, "along c": 3.68}, "birefringence_at_long_wavelengths": 0.004, "birefringence_at_589_nm": 0.026, "abbe_number": null, "onset_of_direct_absorption_at_1_per_μm_eV": 2.06, "onset_above_band_gap_eV": 0.1, "onset_of_direct_absorption_at_10_per_μm_eV": 2.68, "direct_absorption_at_589_nm_per_μm": 1.6, "efficiency_of_an_ideal_solar_cell_0.5_μm_thick_by_direct_absorption_percent": 20.5}, "structure": {"cell": {"a": 5.811, "c": 11.048}, "sites": [["Cd", "2a", 0, 0, 0], ["Cd", "2c", 0, 0.5, 0.25], ["Sn", "2b", 0, 0, 0.5], ["Si", "2d", 0, 0.5, 0.75], ["P", "8g", 0.2229, 0.2711, 0.6338]], "relaxed_in": "r²SCAN", "starting_structure": "a calculated one, made by putting other elements into a structure from the Materials Project or the Crystallography Open Database and relaxing it with the learned potential PET-OMat"}, "ground_state": {"method": "r²SCAN", "program": "dft", "energy_above_hull_meV_per_atom": 4, "magnetic_order": "none"}, "notes_on_the_results": {"notes": ["Every transition is moved up by 0.38 eV, which makes the least direct gap 1.96 eV, as in HSE06. That is also its band gap.", "The transition across r²SCAN's least direct gap, at Γ, is allowed: its Kane energy 2|p|²/m is 3.9 eV, as a mean over polarisations (0.00 across c and 12 along c). Another strong transition lies only 0.10 eV higher, and isn't counted.", "Some polarisation reaches 1 per μm at 1.99 eV, and at 2.09 eV all of them do, a spread of 0.09 eV. By axis, it is first reached at 2.09 eV across c and 1.99 eV along c.", "Up to 9 eV, the mean ε₂, smoothed, has peaks of 11 at 3.1 eV and 16 at 4.7 eV.", "Light of 589 nm lies above the direct gap, so the index there is the real part of a complex one, which we haven't tested and which can change fast with the wavelength. The mean index rises by 0.5821 from 656 to 486 nm, for an Abbe number of 4.6, which doesn't count, since the crystal absorbs at or near those wavelengths.", "Sunlight (AM1.5G) offers 15.5 mA/cm² above the band gap of 1.96 eV, of which a film 500 nm thick on a mirror, with no reflection at its front, absorbs 13.4. With only the radiative loss of a perfect absorber with that gap, a film's efficiency would be 20.5%."]}, "run_times": {"this_property": ["HSE06 single point with band energies (8 atoms, 4×4×4 k-mesh, bands at 2 k-points): 24 s on 16 vCPUs (AMD EPYC).", "r²SCAN single point with independent-particle optics, 2 runs (8 atoms, 5×5×5 k-mesh): 28 s (1 k-point for the optics, 15 empty bands) and 1.9 min (36 empty bands) on 4 vCPUs.", "Together these used 16 vCPU-minutes."]}}